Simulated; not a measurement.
{"formula": "Sr2NpHfS6", "space_group": "P2_1/c", "property": "Mössbauer parameters", "of": {"nucleus": "237Np"}, "method": {"name": "r²SCAN", "program": "dft", "known_error": "In our tests its isomer shifts missed 6 measured ones by 6 mm/s on average, of a range of 92."}, "notes": ["The parameters are for atoms at rest. They are calculated with harder PAW data than usual. Velocities are for the γ ray of 59.54 keV. The coupling is eQVzz, for the ground level's tabulated quadrupole moment Q of +3886 mb (Stone, IAEA, INDC(NDS)-0833, 2021).", "The isomer shift is against NpAl₂, from the density at the nucleus by a straight line that is fitted to the measured shifts of 6 sites. So few sites, of which only one is in a metal, make the known error itself unsure. The one of Np(VI) was missed by 16 mm/s when it was left out of the fit. We haven't compared this nucleus's calculated couplings with measured ones.", "Spin–orbit coupling is left out, which can move the gradients at and beside Np and Hf. In our tests it moved some heavy elements' by next to nothing, and Bi's in Bi₂Se₃ by over half.", "The gradients are those of the magnetic state, whose order, uneven filling of the orbitals or slight distortion can give a site a gradient or an asymmetry that the structure's symmetry forbids.", "The remaining notes are on the crystal's structure and ground state.", "A partly filled 5f shell has several states in r²SCAN, and a calculation can end in one that is up to 0.1 eV per atom above the lowest, with another gap and another ranking of the magnetic orders.", "The ground state's moments on neptunium are the spins alone, without the orbital moments that spin–orbit coupling brings. The real moments on neptunium, and their order, may be quite different, or they may vanish.", "r²SCAN puts the filled 5f levels of neptunium too high and the empty ones too low, so the real gap may be much wider than r²SCAN's.", "With spin–orbit coupling a gap in r²SCAN is usually too narrow, so it needn't be nearer the real one than the gap without.", "r²SCAN can choose the wrong magnetic order, or give one to a crystal that really has none."], "caution": "The crystal's structure or ground state is in some doubt; see the notes after the results.", "values": {"sites": {"Np": {"isomer_shift_mm_per_s": -4, "quadrupole_coupling_mm_per_s": null}}}, "structure": {"cell": {"a": 6.857, "b": 7.278, "c": 12.041, "beta": 124.21}, "sites": [["Sr", "4e", 0.2767, 0.0783, 0.7514], ["Np", "2a", 0, 0, 0], ["Hf", "2d", 0.5, 0, 0.5], ["S", "4e", 0.1523, 0.0281, 0.2575], ["S", "4e", 0.2524, 0.69, 0.0536], ["S", "4e", 0.3698, 0.2035, 0.0551]], "relaxed_in": "r²SCAN", "starting_structure": "a calculated one from the Alexandria database"}, "ground_state": {"method": "r²SCAN", "program": "dft", "energy_above_hull_meV_per_atom": 9, "magnetic_order": "antiferromagnetic"}, "notes_on_the_results": {"notes": ["At Np the calculation gives a quadrupole coupling eQVzz of ±9.83 mm/s, from Vzz = ±5.02 and η = 1.00, with Vzz in 10²¹ V/m².", "No quadrupole coupling is given as a value, since the f shell may be partly filled, and this calculation can't be relied on for which of its orbitals are filled.", "No hyperfine field is given, since at Np it usually comes mostly from the 5f electrons' orbital moment, which needs spin–orbit coupling.", "The remaining notes are on the crystal's structure and ground state.", "The ground state's band edges weren't searched for again with spin–orbit coupling, so its gap with that may be too wide."]}, "run_times": {"this_property": ["r²SCAN single point with electric field gradients (40 atoms, 45 k-points, spin-polarised, 800 eV cutoff): 5.9 min on 16 vCPUs (AMD EPYC)."]}}